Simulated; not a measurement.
{"series": "TiI4* + SiCl3* → TiI3* + SiCl3I*, on the clean faces of conductors", "what_changes": "the face", "about": "These values are gathered from the members' own records, and the series may have further members that aren't given here. A pair of members is compared in the methods that have both. The methods disagree on it if two put it in opposite orders, each by more than any stated margin, and it's otherwise too close to tell if one is within that margin. Signs are counted likewise. A percentage is null where the mean size is within the margin. Agreement between methods doesn't show that they're right.", "quantities": [{"quantity": "the reaction's energy, in eV", "methods_and_checks": ["Plane-wave PAW DFT. rev-vdW-DF2 made the structures and vibrations, from starts that learned potentials proposed, and r²SCAN+rVV10, optB88-vdW and RPBE are single points on those structures. optB88-vdW is close kin to rev-vdW-DF2, so their agreement shows little, and RPBE has no dispersion, so it binds large fragments too weakly. A star marks what is adsorbed. Each fragment is alone in its cell on a clean face, where a film that grows is crowded and rough. Energies are electronic, with no zero-point energy unless they say so. Against 9 binding energies of H, O and small molecules on Ru, Rh and Ir, derived from measurements, the mean absolute error was 0.33 eV (29% of the mean size) in rev-vdW-DF2, 0.49 (43%) in r²SCAN+rVV10, 0.33 (29%) in optB88-vdW and 0.29 (25%) in RPBE. In rev-vdW-DF2, all of them were too strong. RPBE's error is mostly that of NH₃ and two alkanes, which it binds too weakly or not at all. In rev-vdW-DF2, 7 differences between them of over 0.2 eV (0.61 on average) were 25% off, and 100% had the right sign. So rev-vdW-DF2 missed our pass mark (0.2 eV and 25%, with differences under 50% off and 85% right in sign). Trends between faces are barely tested. No measured case had a halogen, a precursor or a large ligand, or was on Mo or a compound. In all 26 whole reactions that were checked against tabulated enthalpies (of metal halides, carbonyls and RuO₄), all four methods put the way from the gaseous precursor to the film too far uphill, by a mean 1.6 to 1.9 eV a molecule (47% to 57% of the mean size). Their spread doesn't show this error, and how it's shared among the steps is unknown."], "members": [{"member": "C49-TiSi₂(021)", "note": "SiCl3I* is taken as it lands from the gas, with no full bond from its Si to the slab. A form with one may be much lower, and may be the one in which it lands on another face. TiI4* moves an atom of the slab by 1.38 Å, so it doesn't simply lie on the face as that was cut.", "rev-vdW-DF2": 0.82, "r²SCAN+rVV10": 0.98, "optB88-vdW": 0.88, "RPBE": 0.35}, {"member": "C54-TiSi₂(111)", "note": "SiCl3I* is taken as it lands from the gas, with no full bond from its Si to the slab. A form with one may be much lower, and may be the one in which it lands on another face.", "rev-vdW-DF2": 0.46, "r²SCAN+rVV10": 0.25, "optB88-vdW": 0.46, "RPBE": 0.07}, {"member": "C54-TiSi₂(131)", "rev-vdW-DF2": 0.68, "r²SCAN+rVV10": 0.78, "optB88-vdW": 0.56, "RPBE": 0.51}, {"member": "TiSi(210)", "note": "SiCl3I* is taken as it lands from the gas, with no full bond from its Si to the slab. A form with one may be much lower, and may be the one in which it lands on another face.", "rev-vdW-DF2": 1.59, "r²SCAN+rVV10": 1.35, "optB88-vdW": 1.5, "RPBE": 0.74}, {"member": "Ti₅Si₃(0001)", "note": "TiI4* has no spin in r²SCAN+rVV10, which would make the slab a stronger magnet. Its energy includes rev-vdW-DF2's change with spin less the clean slab's, of -0.01 eV. TiI4* had the program's warning on its electronic state: unconfirmed state. SiCl3* has no spin in r²SCAN+rVV10, which would make the slab a stronger magnet. Its energy includes rev-vdW-DF2's change with spin less the clean slab's, of -0.01 eV. SiCl3* had the program's warning on its electronic state: unconfirmed state. TiI3* has no spin in r²SCAN+rVV10, which would make the slab a stronger magnet. Its energy includes rev-vdW-DF2's change with spin less the clean slab's, of -0.06 eV. SiCl3I* has no spin in r²SCAN+rVV10, which would make the slab a stronger magnet. Its energy includes rev-vdW-DF2's change with spin less the clean slab's, of -0.02 eV. SiCl3I* had the program's warning on its electronic state: unconfirmed state.", "rev-vdW-DF2": 0.3, "r²SCAN+rVV10": 0.36, "optB88-vdW": 0.27, "RPBE": -0.06}]}, {"quantity": "the barrier, as the rise from the reactants to the highest of them, the top and the products, in eV"}]}